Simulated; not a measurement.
{"formula": "KFeCl3", "space_group": "Pnma", "property": "band gap", "method": {"name": "HSE06, without phonons or spin–orbit coupling", "program": "dft", "known_error": "In our tests on 44 magnetic insulators of 3d metals, HSE06 missed the measured gap, mostly an edge of absorption, by 0.7 eV on average, and was usually too wide."}, "notes": ["HSE06's band edges were sought on its k-mesh, at points where the ground state's bands lie at or near their edges, and where its own levels pointed to a narrower gap. So a place that symmetry doesn't fix is usually taken from those bands, and is only rough.", "Excitations within a partly filled d shell can absorb light far below this gap.", "Coordinates of k are in the reciprocal axes of the conventional cell.", "The remaining notes are on the crystal's structure and ground state.", "r²SCAN+U can choose the wrong magnetic order, or give one to a crystal that really has none."], "caution": "The crystal's structure or ground state is in some doubt; see the notes after the results.", "values": {"band_gap_eV": 3.9, "gap_type": "indirect", "valence_top_at": "near k = (0.47, 0.24, 0.33)", "conduction_bottom_at": "zone-boundary point k = (0, 0.5, 0)", "least_direct_gap_eV": 3.96, "least_direct_gap_at": "zone-boundary point k = (0, 0.5, 0)", "sizes_of_the_largest_moments_within_atomic_spheres_μB": {"Fe": 3.58}}, "measured": ["Measured: ordered moment 4.1 μB (for Fe, 4.2 K, neutron diffraction).", "Measured: ordered moment 4.1 μB (for Fe, 4.2 K, neutron powder diffraction)."], "structure": {"cell": {"a": 8.776, "b": 3.859, "c": 14.117}, "sites": [["K", "4c", 0.06, 0.25, 0.1732], ["Fe", "4c", 0.3363, 0.25, 0.9483], ["Cl", "4c", 0.2262, 0.25, 0.7954], ["Cl", "4c", 0.3237, 0.25, 0.5071], ["Cl", "4c", 0.478, 0.25, 0.099]], "relaxed_in": "r²SCAN+U (U = 2.5 eV on Fe)", "starting_structure": "a measured one from the Crystallography Open Database"}, "ground_state": {"method": "r²SCAN+U", "program": "dft", "energy_above_hull_meV_per_atom": 0, "band_gap_eV": 3.39, "magnetic_order": "antiferromagnetic", "kind_of_order_is_decided_in_this_method": false}, "notes_on_the_results": {"notes": ["The remaining notes are on the crystal's structure and ground state.", "An atom of Fe has a shortest bond of 2.36 Å, against 2.49 in the starting structure.", "The magnetic order is undecided, since the lowest states are too close to rank with confidence."]}, "run_times": {"this_property": ["HSE06 single point with band energies (20 atoms, 18 k-points, bands at 8 k-points, spin-polarised): 2.0 min on 16 vCPUs (AMD EPYC)."]}}